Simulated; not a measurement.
{"formula": "Sr2TiO3F2", "space_group": "P4/nmm", "property": "point defect", "of": {"defect": "Sr vacancy", "site": ["Sr", "2c", 0.25, 0.25, 0.3966]}, "method": {"name": "DD-RSH-CAM supercell at one k-point, with the atoms held where r²SCAN left them after a search in PBEsol, and corrected for its size", "program": "VASP 6.6.1, with our DFT code for the band gap and the permittivities, and pydefect 0.10.1 for the correction"}, "notes": ["The remaining notes are on the crystal's structure and ground state.", "The gap in r²SCAN is typically 20 to 30% too narrow, by our tests."], "caution": "Some of these results are doubtful; see the notes after them.", "structure": {"origin_choice": 2, "cell": {"a": 3.778, "c": 15.694}, "sites": [["Sr", "2c", 0.25, 0.25, 0.0967], ["Sr", "2c", 0.25, 0.25, 0.3966], ["Ti", "2c", 0.25, 0.25, 0.7372], ["O", "2c", 0.25, 0.25, 0.8484], ["O", "4f", 0.75, 0.25, 0.2948], ["F", "2a", 0.75, 0.25, 0], ["F", "2c", 0.25, 0.25, 0.5566]], "relaxed_in": "r²SCAN", "starting_structure": "a calculated one from the Materials Cloud three-dimensional crystals database, as copied in the data set Massive Atomic Diversity"}, "values": {"host_band_gap_eV": 6.15, "stable_charges": null, "transition_levels": [{"charges": "+2/0", "above_valence_band_eV": null, "below_conduction_band_eV": null}, {"charges": "0/-1", "above_valence_band_eV": 1.62, "below_conduction_band_eV": 4.52}, {"charges": "-1/-2", "above_valence_band_eV": 1.94, "below_conduction_band_eV": 4.21}]}, "ground_state": {"method": "r²SCAN", "program": "our DFT code", "energy_above_hull_meV_per_atom": 75, "magnetic_order": "none"}, "notes_on_the_results": {"notes": ["Charges from +2 to −2 were calculated, in a supercell of 128 atoms whose images lie 10.7 Å apart. There, at one mean-value k-point, away from Γ, VASP relaxed 28 defect structures with PBEsol, and then, with r²SCAN, the best at each charge that the defect held. A relaxation stops, often at its first step in the second functional, once it is predicted to gain under 4 meV more in the first or 8 meV in the second, and that gain is counted. One that runs out of steps may have up to 50 meV left. The size correction (after Kumagai and Oba) uses a static permittivity of 10 to 22 by axis. Of two sites it is on the one that is lowest at a charge of −2, by 1.08 eV in PBEsol. Its other charges were started only there, and on another site its levels may differ.", "VASP then ran DD-RSH-CAM on five of the defect's structures and on the perfect cell, with the atoms held. Those are the states that were stable in r²SCAN or might become so, and the hybrid hasn't tested any other charge. The valence-band top is the perfect cell's highest level, moved by r²SCAN's step from its k-point to the true top, and the gap of 6.1 eV is DD-RSH-CAM's by our DFT code. DD-RSH-CAM's share of exact exchange falls from 100% at short range to 29% at long range, which is the inverse of the crystal's electronic permittivity, and is half way between at 0.3 Å. Where a band edge is made of d levels whose shell isn't full, DD-RSH-CAM's gap can be far too wide: by 1 to 3 eV in the monoxides from MnO to NiO (Liu et al., 2020, J. Phys.: Condens. Matter 32, 015502). In our tests it is 0.7 eV too wide in TiO₂, whose shell is empty, and in LiCoO₂, whose cobalt has no moment, it is 6.5 eV where HSE06 gives 4.2.", "As the Fermi level rises through the gap, the defect's charge seems to go from +2 to 0, then −1, then −2. (+2/0) isn't settled: at a charge of +1, its electron might trap itself in so polar a crystal, and no distortion that would trap it was calculated. Whatever that state's energy, the charges +2 and 0 cross 1.06 eV above the valence-band top and 5.09 eV below the conduction-band bottom. The charge of 0 may not be stable at all, since the state at a charge of +1 may lie lower. (0/−1) lies 1.62 eV above the valence-band top and 4.52 eV below the conduction-band bottom. (−1/−2) lies 1.94 eV above the valence-band top and 4.21 eV below the conduction-band bottom.", "Counting from the valence-band top, the study from r²SCAN's energies, in HSE06's gap of 4.0 eV, has (0/−1) not settled; (−1/−2) at 1.06 eV. That puts (−1/−2) 2.90 eV below HSE06's conduction-band bottom. That study's energy at a charge of −1 isn't plain r²SCAN's, whose self-interaction tends to spread a carrier. The trapped hole's energy is taken from its orbital, as calculated in the same structure without that carrier.", "At a charge of −2, its 4 nearest O (at first 2.47 Å away) move about 0.2 Å outwards, and its 5 nearest F (at first 2.51 to 2.77 Å away) move about 0.25 Å outwards. At a charge of −1, with one unpaired electron and 53% of the atoms' spin on one O, its 4 nearest O (at first 2.47 Å away) move about 0.15 Å outwards, and its 5 nearest F (at first 2.51 to 2.77 Å away) move about 0.25 Å outwards. At a charge of 0, its 4 nearest O (at first 2.47 Å away) move by up to 0.1 Å outwards and 0.4 Å inwards, and its 5 nearest F (at first 2.51 to 2.77 Å away) move about 0.25 Å outwards, and two O have formed a bond of 1.51 Å. At a charge of +2, its 4 nearest O (at first 2.47 Å away) move about 0.35 Å inwards, and its 5 nearest F (at first 2.51 to 2.77 Å away) move by 0.1 to 0.3 Å outwards, and 4 atoms have between them formed 2 O–O bonds of 1.51 Å.", "At a charge of −1, DD-RSH-CAM leaves a force of 2.5 eV/Å, net of any in the perfect cell, on an atom, so that state might gain up to some tenths of an eV by relaxing. With self-interaction taken out, the study in r²SCAN traps a hole 1.06 eV from the valence-band top, at a charge of −1. Methods can differ by half an eV or more on such a carrier, even on one structure.", "At a charge of +2 and 0 at least one starting structure didn't settle, or rearranged the whole cell, and is left out. At a charge of 0 or above, the vacancy's holes can bond the anions around it in many ways. So further starting structures brought those anions together, or moved one towards the empty site. The most promising new structures, if any, were also relaxed in r²SCAN, and count where it finds them clearly lower. A still lower one isn't ruled out."], "on_the_method": {"known_error": "This sort of defect wasn't checked systematically, but donors' levels deeper than 0.1 eV were 0.4 eV from measured ones on average, and anion vacancies' 0.2 eV."}}, "run_times": {"this_property": ["Our DFT code, r²SCAN DFPT permittivity and Born charges with their ground state (16 atoms, 36 k-points, further k-points of its own for the field's response): 13 s on 16 vCPUs (AMD EPYC).", "Our DFT code, RPA@r²SCAN dielectric matrix at one q-point with its ground state (16 atoms, 4 k-points, 934 empty bands, 150 eV screening cutoff): 29 s on 16 vCPUs (Intel Xeon).", "Our DFT code, DD-RSH-CAM single point (16 atoms, 36 k-points): 53 s on 16 vCPUs (Intel Xeon).", "Our DFT code, DD-RSH-CAM's screened stand-in single point with band energies (16 atoms, 36 k-points, bands at 2 k-points): 83 s on 16 vCPUs (Intel Xeon).", "Our DFT code, r²SCAN single point (16 atoms, 36 k-points): 7 s on 4 vCPUs (AMD EPYC).", "Our DFT code, HSE06 single point with band energies (16 atoms, 36 k-points, bands at 2 k-points): 45 s on 16 vCPUs (AMD EPYC).", "Our DFT code, r²SCAN single point with band energies (16 atoms, 98 k-points, bands at 4 k-points): 12 s on 4 vCPUs (AMD EPYC).", "Our DFT code, r²SCAN DFPT Γ-point phonons, permittivity and Born charges with their ground state (16 atoms, 36 k-points, further k-points of its own for the field's response): 26 s on 16 vCPUs (AMD EPYC).", "pydefect, finite-size charge corrections, 34 runs: 2 to 11 s each on 4 vCPUs, summing to 2.3 min.", "Its runs, timed or not, include those on the perfect crystal, and the semilocal search for the defect's structures."]}}